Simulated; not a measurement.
{"formula": "CaYCu4", "space_group": "Imm2", "property": "relaxed structure and formation energy", "method": {"name": "r²SCAN", "program": "dft", "known_error": "On alloys and other crystals with few anions or none in our tests, it missed measured formation enthalpies by 0.05 eV per atom and volumes by 1.5% on average. Its competing phases and elements may have used any of our builds. Put on one zero, their energies agreed within 0.13 meV per atom in nine of ten, but about one magnetic run in fifty ended in another state."}, "notes": ["A learned potential took the relaxation's first steps, and DFT finished it. No distortion of lower symmetry was looked for, except any that an order of spins or orbitals brings, so the crystal may be unstable against one.", "The hull is built from a list of measured and predicted phases of these elements, in the same method. Most of those were relaxed by a learned potential and then loosely by DFT, which in a few left the potential's cell as it was.", "In our tests the cohesive energies of 22 transition metals missed by 0.4 eV per atom on average, and a compound carries its elements' errors in proportion.", "The states at the Fermi level are averaged over about 0.1 eV.", "A label such as Cu1 counts that element's sites, in the structure's order.", "The formation energy is relative to fcc Ca, hcp Y (ferromagnetic in r²SCAN, unlike the real metal; the moments lower that metal by about 40 meV per Y atom) and fcc Cu."], "values": {"formation_energy_eV_per_atom": -0.16, "energy_above_hull_meV_per_atom": 22, "cohesive_energy_eV_per_atom": 3.79, "band_gap_eV": 0.0, "states_at_fermi_level_per_eV_per_atom": 0.52, "unenhanced_sommerfeld_coefficient_mJ_per_K2_per_mol_of_atoms": 1.23, "density_g_per_cm3": 5.92, "volume_Å3_per_atom": 17.92, "magnetic_order": "none", "dimensions_of_bonding": 3, "is_polar": true, "nearest_neighbours_Å": {"Cu–Cu": 2.47, "Y–Cu": 2.92, "Ca–Cu": 2.96}, "neighbours": {"Ca": "12 Cu at 2.96 to 3.16 Å and 4 Y (2 at 3.55 and 2 at 3.64 Å)", "Y": "12 Cu at 2.92 to 3.13 Å and 4 Ca (2 at 3.55 and 2 at 3.64 Å)", "Cu1": "4 Cu (2 at 2.47, 1 at 2.51 and 1 at 2.61 Å), 3 Y (2 at 2.92 and 1 at 3.04 Å) and 3 Ca (1 at 3.08 and 2 at 3.16 Å)", "Cu2": "4 Cu (2 at 2.47, 1 at 2.51 and 1 at 2.71 Å), 3 Ca (2 at 2.96 and 1 at 2.98 Å) and 3 Y (1 at 3.08 and 2 at 3.13 Å)"}, "lowest_mixture_of_other_formulas": [{"formula": "CaCu", "space_group": "P2_1/m", "share_of_atoms": 0.333, "formation_energy_eV_per_atom": -0.108, "structure_is_from": "the Materials Project"}, {"formula": "YCu2", "space_group": "Imma", "share_of_atoms": 0.333, "formation_energy_eV_per_atom": -0.244, "structure_is_from": "the Materials Project"}, {"formula": "YCu5", "space_group": "P6/mmm", "share_of_atoms": 0.333, "formation_energy_eV_per_atom": -0.194, "structure_is_from": "the Materials Project"}], "energy_above_that_mixture_meV_per_atom": 22}, "structure": {"cell": {"a": 4.255, "b": 6.962, "c": 7.258}, "sites": [["Ca", "2a", 0, 0, 0], ["Y", "2b", 0, 0.5, 0.0931], ["Cu", "4d", 0, 0.1871, 0.3851], ["Cu", "4d", 0, 0.3052, 0.7124]], "relaxed_in": "r²SCAN", "before_relaxation": {"source": "a calculated one, made by putting other elements into a structure from the Materials Project or the Crystallography Open Database and relaxing it with the learned potential PET-OMat", "space_group": "Imm2", "cell": {"a": 4.292, "b": 6.937, "c": 7.336}, "sites": [["Ca", "2a", 0, 0, 0], ["Y", "2b", 0, 0.5, 0.0878], ["Cu", "4d", 0, 0.1902, 0.3825], ["Cu", "4d", 0, 0.3015, 0.7108]]}}, "notes_on_the_results": {"notes": ["Another structure of this formula, one built by analogy with a form of YMgCu₄, in space group F-43m, lies 68 meV per atom above the crystal.", "No lower state came from starting with parallel spins."]}, "run_times": {"relaxation_and_ground_state": ["The learned potential PET-MAD, first guess at the structure, which DFT may not use (6 atoms): 18 s on 4 vCPUs (Intel Xeon).", "r²SCAN single point, 5 runs (6 atoms): from 11 s (320 k-points, light settings) to 22 s (864 k-points) on 4 vCPUs (AMD EPYC), summing to 78 s.", "r²SCAN relaxation (6 atoms, 360 k-points, 6 steps): 28 s on 4 vCPUs (AMD EPYC).", "r²SCAN relaxation (6 atoms, 864 k-points, 5 steps): 15 s on 16 vCPUs (AMD EPYC).", "r²SCAN single point with band energies (6 atoms, 500 k-points, bands at 317 k-points): 18 s on 16 vCPUs (AMD EPYC).", "Together these used 17 vCPU-minutes."]}}